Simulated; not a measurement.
{"formula": "Mg4Ir2GeSi", "space_group": "P-6m2", "property": "Mössbauer parameters", "of": {"nucleus": "193Ir"}, "method": {"name": "r²SCAN", "program": "dft", "known_error": "These runs use's own PAW data, which differ from the ground state's."}, "notes": ["Spin–orbit coupling is left out, which can move the gradients at and beside Ir. In our tests it moved some heavy elements' by next to nothing, and Bi's in Bi₂Se₃ by over half."], "structure": {"cell": {"a": 4.219, "c": 8.79}, "sites": [["Mg", "2g", 0, 0, 0.3346], ["Mg", "2h", "1/3", "2/3", 0.1685], ["Ir", "1a", 0, 0, 0], ["Ir", "1d", "1/3", "2/3", 0.5], ["Ge", "1e", "2/3", "1/3", 0], ["Si", "1f", "2/3", "1/3", 0.5]], "relaxed_in": "r²SCAN", "starting_structure": "a calculated one from the Open Quantum Materials Database"}, "values": {"sites": {"Ir1": {"isomer_shift_mm_per_s": 0.43, "quadrupole_splitting_mm_per_s": -1.11, "Vzz_1e21_V_per_m2": -7.18, "asymmetry": 0, "Vzz_axis": "along c"}, "Ir2": {"isomer_shift_mm_per_s": 0.62, "quadrupole_splitting_mm_per_s": -0.77, "Vzz_1e21_V_per_m2": -4.98, "asymmetry": 0, "Vzz_axis": "along c"}}, "mean_isomer_shift_mm_per_s": 0.53}, "ground_state": {"method": "r²SCAN", "program": "dft", "energy_above_hull_meV_per_atom": 5, "magnetic_order": "none"}, "notes_on_the_results": {"notes": ["The parameters are for atoms at rest. Velocities are for the γ ray of 73 keV. The splitting has the sign of eQVzz, for the ground level's tabulated quadrupole moment Q of +751 mb (Stone, IAEA, INDC(NDS)-0833, 2021). A site's number counts its element's sites in the structure's order.", "By Löwdin's projections in the DFT code, Ir1's d orbitals hold 8.45 electrons, and dxy + dx²−y² − (dxz + dyz)/2 − dz² is −0.13, with z along the axis of Vzz; Ir2's d orbitals hold 8.45 electrons, and dxy + dx²−y² − (dxz + dyz)/2 − dz² is −0.12, with z along the axis of Vzz. These counts move charge from anions to cations, so they compare only between sites with like neighbours, and to about 0.03 electron. A positive imbalance makes Vzz more positive, but uneven p orbitals, which aren't counted, often outweigh it.", "The isomer shift is against Ir metal, from the density at the nucleus by a straight line that is fitted to the measured shifts of 7 sites. So few sites make the known error itself unsure, and five of them are complex ions, which we calculated in salts of our own choice."]}, "run_times": {"this_property": ["r²SCAN single point with electric field gradients (8 atoms, 3,610 k-points): 3.0 min on 4 vCPUs (Intel Xeon).", "r²SCAN single point with electric field gradients on a coarser k-mesh as a check (8 atoms, 1,800 k-points): 76 s on 4 vCPUs (Intel Xeon).", "r²SCAN single point (8 atoms, 864 k-points): 24 s on 4 vCPUs (AMD EPYC).", "Together these used 19 vCPU-minutes."]}}